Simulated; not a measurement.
{"formula": "BaPt2S3", "space_group": "P4_12_12", "property": "large polarons", "method": {"name": "r²SCAN, by Fröhlich's model and Feynman's solution of it, from the band masses, the Born charges and the vibrations at Γ", "program": "dft", "known_error": "In our tests on six simple semiconductors and halides, the electrons' coupling lay within 20% of the value that follows from measurements in five (listed by Devreese, arXiv:cond-mat/0004497) and was half of it in CuCl (whose measured phonon we took from memory), and holes, edges of d or f bands and compounds of Pb, Bi or Po weren't tested."}, "notes": ["Spin–orbit coupling is left out. Where an edge is made of the levels of Pt, other than s levels, it can change that carrier's mass severalfold, and the other values change with the mass.", "Masses are in electron masses, at the polar phonons' energy from each band edge, and α is the Fröhlich coupling. The model leaves out short-range forces, which can trap a carrier whatever its α.", "Here k is in the reciprocal vectors of the cell that is given.", "The remaining notes are on the crystal's structure and ground state.", "The gap in r²SCAN is typically 20 to 30% too narrow, by our tests."], "caution": "Some of these results are doubtful; see the notes after them.", "values": {"electron_frohlich_coupling": null, "electron_polaron_binding_meV": null, "electron_polaron_mass_m_e": null, "hole_frohlich_coupling": null, "hole_polaron_binding_meV": null, "hole_polaron_mass_m_e": null, "mean_longitudinal_polar_phonon_meV": null}, "structure": {"cell": {"a": 6.815, "c": 12.387}, "sites": [["Ba", "4a", 0.1768, 0.1768, 0], ["Pt", "8b", 0.0062, 0.25, 0.3749], ["S", "4a", 0.7444, 0.7444, 0], ["S", "8b", 0.165, 0.256, 0.7461]], "relaxed_in": "r²SCAN", "starting_structure": "a measured one from the Crystallography Open Database"}, "ground_state": {"method": "r²SCAN", "program": "dft", "energy_above_hull_meV_per_atom": 0, "magnetic_order": "none"}, "notes_on_the_results": {"notes": ["A polar vibration is so soft that the coupling depends on small errors in the forces. The lowest polar one lies at 43 cm⁻¹, and its kinetic energy is 79% Ba and 13% Pt. Adding (2.5 meV)² to the square of each vibration's energy changes the coupling by more than our limit of 8%.", "ε∞ is 7.66 and ε₀ is 15.8, and 1/ε∞ − 1/ε₀, as a mean over directions, is 0.0677. The longitudinal polar modes that screen most lie between 7 and 40 meV. One mean stands for them only roughly. Of all this, only ε∞ counts as a value.", "Electrons, at a point near k = (0.37, 0.34, 0): the conductivity mass is 0.98, and α uses ⟨√m⟩² = 1.1. Summed over the polar modes, α is 2.49, and with a mean phonon of 12 meV the length √(ħ/2mω) is 16.8 Å. The polaron is bound by 32.0 meV, and its mass is 1.7. By direction and band, the masses run from about 0.66 to 3.2 or more, so one mass stands for them only roughly. None of these numbers for the electrons counts as a value, since they rest on that soft vibration, and since in r²SCAN another valley at a point near k = (0.43, 0, 0), or a flat stretch of the band, lies within 0.05 eV of their edge, and the model leaves that out.", "Holes, at Γ: the conductivity mass is 1.1, and α uses ⟨√m⟩² = 1.1. Summed over the polar modes, α is 2.43, and with a mean phonon of 13 meV the length √(ħ/2mω) is 16.6 Å. The polaron is bound by 31.4 meV, and its mass is 1.8. None of these numbers for the holes counts as a value, since they rest on that soft vibration.", "With so narrow a calculated gap, ε∞ and a light band's mass can be far off, and the polarons' values with them."]}, "run_times": {"this_property": ["r²SCAN DFPT Γ-point phonons, permittivity and Born charges with their ground state (24 atoms, 36 k-points, further k-points of its own for the field's response): 3.7 min on 16 vCPUs (AMD EPYC).", "r²SCAN single point with band energies, 2 runs (24 atoms, 16 k-points): 32 s (bands at 49 k-points) and 2.3 min (bands at 197 k-points) on 16 vCPUs (AMD EPYC).", "r²SCAN single point with band energies, 4 runs (24 atoms, 16 k-points): from 20 s (bands at 1 k-point) to 37 s (bands at 5 k-points) on 4 vCPUs (AMD EPYC), summing to 1.8 min.", "Together these used 1.9 vCPU-hours."]}}